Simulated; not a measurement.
{"material": "amorphous SiO₂/largely crystalline HfO₂ with an oxide layer of 75% V and 25% Mg", "family": "dipole layers between amorphous silica and largely crystalline hafnia", "design": {"dopant": "Mg", "codopant": "V", "share": 75}, "added_cations_1e14_per_cm2": {"Mg": 1.81, "V": 5.44}, "method": "Learned potentials made this structure. NEP89 quenched the two films, and PET-MAD relaxed them, and then, with every mass set to 25 u, melted the middle of the stack at 5000 K, held it at 3200 K for 4.5 ps, cooled it to 1400 K in 9 ps and then to 100 K, and relaxed it. r²SCAN at 500 eV (PAW, Γ point, dipole correction) then relaxed it for up to 12 steps, towards 0.12 eV/Å. Atoms tagged 0 stayed where the potentials put them, and those tagged 2 moved as one body. The undoped stacks' and crystalline oxides' values were calculated beforehand in the DFT code, with the same PAW files. A threshold shift is the vacuum step of a blank, which is the same stack with a layer of HfO₂, less this stack's.", "check_against_measurements": "This method missed its check: for six elements, differences between mean shifts were 0.32 V off, where 0.25 was allowed and predicting no change gives 0.44. That supports a large change's direction, and not its size. The other quantities are unchecked. No measured shift was compared for V.", "limits": "There is no silicon channel, gate metal or fixed charge, and the layer was put at the interface by hand. The potentials have no explicit long-range electrostatics. PET-MAD's energies favour large dipoles more than r²SCAN's do, so it probably exaggerates differences between layers. The slab's free faces can set its gap. The melt's height is fixed by an assumed volume for each oxide, which the added thickness mostly repeats.", "note": "This is one small glass. Its step scatters from glass to glass by 0.6 to 1.2 V, depending on the layer, so only the mean of many is a prediction. A state's shares are as the DFT code divides it among the atoms, and another division would give other shares.", "zero_of_the_shifts": "The blank only adds HfO₂ to HfO₂, which should shift nothing, yet its vacuum step lies 0.26 ± 0.05 V from that of the stack with no layer, for an unknown cause. So the zero of these shifts is unsure by about that much, and those from the blank were mostly more negative than the measured ones. This layer's mean shift is negative from the blank and positive from the stack with no layer, so the calculation doesn't show which way it moves a threshold.", "threshold_shift_of_all_cells_V": {"mean": -0.154, "standard_error": 0.07, "cells": 122, "mean_from_the_stack_with_no_layer": 0.121}, "r2SCAN": {"vacuum_step_hafnia_less_silica_eV": -1.75, "slab_gap_eV": 1.963, "highest_filled_state_shares": {"O": 0.95, "Si": 0.05, "Hf": 0.0, "Mg": 0.0, "V": 0.0}, "lowest_empty_state_shares": {"O": 0.26, "Si": 0.01, "Hf": 0.01, "Mg": 0.0, "V": 0.71}, "threshold_shift_V": 0.206, "largest_force_left_eV_per_angstrom": 0.05, "dopants": {"Mg": {"effective_coordination_number": 4.51, "oxygen_bond_angstrom": 2.032, "share_of_its_oxygens_on_Si": 0.22, "share_of_its_oxygens_on_Hf": 0.56}, "V": {"effective_coordination_number": 3.88, "oxygen_bond_angstrom": 1.724, "share_of_its_oxygens_on_Si": 0.3, "share_of_its_oxygens_on_Hf": 0.43}}, "Si_O_Si_bridges": 44, "oxygens_on_one_Si": 9, "O_O_bonds": 0}, "structure_from_the_learned_potentials": {"cell_angstrom": [10.5, 10.5, 30.0], "elements": "O Si Si Si O O O Si O O O O O O O Si O O Si Si O O Si O O Si O O Si O Si O Si O Si O O O Si O O O O O Si Si O O O Si O O O O Si O O Si O O O O O Si O Si O Si Si Si O O O O O Hf O Hf O O Hf Hf Hf Hf Hf O O O Hf O O O O Hf O Hf O O O O O O O O O O O O O Hf O Hf Hf O Hf Hf O O O O Hf Hf O O O Hf O O Hf O Hf Hf Hf O O O Hf O O O O Hf O O Mg V V V O V O V O V O O O O O O O O O O O Mg O O O", "tags": "1110101001101010110001001000111010000111111011110110101010000101001110101111211111112121212222212212122212221221222111112111222111222211221221211111111111111111111111111", "positions_angstrom": [[0.627, 9.835, 12.851], [5.503, 9.134, 10.31], [4.555, 6.338, 11.561], [6.634, 8.382, 7.702], [3.902, 2.055, 11.317], [3.826, 2.789, 9.017], [6.237, 9.781, 11.599], [9.465, 2.589, 8.47], [0.504, 2.255, 8.006], [9.347, 8.274, 13.598], [2.746, 6.326, 11.645], [0.215, 10.23, 7.963], [4.693, 7.751, 10.651], [9.564, 5.928, 6.282], [4.298, 10.207, 9.973], [0.152, 10.073, 6.328], [9.82, 2.788, 12.482], [7.842, 4.08, 11.203], [8.408, 1.641, 6.033], [4.251, 2.934, 7.477], [5.741, 6.997, 7.704], [3.189, 0.003, 12.376], [5.97, 5.375, 7.625], [7.142, 5.053, 6.561], [8.299, 6.401, 10.139], [5.689, 0.572, 6.295], [8.088, 7.968, 7.158], [10.138, 7.206, 8.593], [8.607, 2.705, 11.398], [4.453, 6.694, 13.31], [7.123, 5.327, 10.478], [8.391, 1.663, 7.668], [3.63, 3.416, 10.489], [6.766, 9.087, 9.144], [2.854, 0.858, 6.34], [1.548, 0.157, 5.668], [4.211, 0.313, 5.625], [1.741, 0.775, 10.162], [9.857, 6.756, 10.094], [2.02, 2.096, 13.594], [4.437, 4.723, 10.931], [8.87, 9.935, 11.447], [2.072, 3.818, 10.71], [4.683, 4.481, 7.178], [9.899, 8.965, 12.204], [5.614, 7.16, 14.424], [6.22, 6.089, 11.555], [9.336, 2.265, 10.026], [3.076, 2.492, 6.416], [3.119, 0.891, 13.739], [0.28, 5.514, 10.546], [6.43, 4.784, 9.06], [10.364, 7.893, 11.131], [9.149, 4.119, 8.073], [7.961, 8.798, 14.326], [2.651, 0.53, 7.951], [6.227, 5.727, 14.928], [9.586, 7.378, 7.059], [9.504, 0.503, 5.634], [8.792, 3.213, 5.634], [6.974, 1.133, 5.444], [10.258, 5.481, 18.833], [6.045, 9.573, 6.789], [3.262, 0.605, 10.852], [5.433, 1.809, 7.331], [8.686, 4.574, 6.579], [7.496, 1.628, 11.841], [7.528, 0.053, 12.137], [1.602, 5.196, 11.398], [1.196, 0.878, 8.585], [7.731, 10.291, 13.714], [10.424, 8.464, 6.162], [8.342, 7.912, 20.676], [1.639, 7.748, 14.372], [8.392, 2.646, 20.948], [6.221, 9.462, 16.904], [10.156, 1.257, 22.741], [3.136, 3.815, 20.436], [4.674, 5.121, 20.519], [5.003, 7.878, 20.89], [1.288, 1.553, 18.893], [10.23, 4.038, 20.425], [10.114, 9.363, 20.434], [8.351, 1.428, 19.296], [6.656, 5.036, 24.129], [1.496, 5.155, 20.63], [4.907, 8.988, 24.494], [4.951, 2.678, 20.95], [4.908, 7.62, 23.023], [10.138, 8.091, 18.829], [3.152, 3.785, 22.543], [6.656, 6.504, 22.735], [10.159, 3.785, 22.546], [10.156, 5.034, 24.132], [3.154, 1.256, 22.738], [8.51, 6.467, 19.103], [4.903, 3.739, 24.494], [1.409, 8.984, 24.495], [8.38, 10.464, 20.72], [10.155, 6.504, 22.739], [1.32, 2.595, 20.838], [1.408, 3.738, 24.506], [1.405, 0.927, 24.556], [8.406, 0.931, 24.555], [0.026, 3.364, 14.978], [8.402, 6.182, 24.553], [6.663, 3.783, 22.546], [4.907, 0.929, 24.548], [1.826, 10.387, 17.656], [4.906, 2.37, 23.022], [6.663, 9.033, 22.54], [3.192, 9.24, 20.487], [1.405, 7.619, 23.02], [1.405, 6.181, 24.553], [8.407, 7.621, 23.021], [1.406, 6.644, 19.186], [5.208, 5.468, 17.338], [0.036, 9.586, 15.79], [8.549, 5.129, 20.645], [2.916, 5.187, 18.524], [10.156, 10.281, 24.126], [6.6, 9.249, 20.292], [3.179, 2.302, 19.096], [1.49, 3.03, 17.294], [3.158, 6.505, 22.739], [6.658, 10.285, 24.125], [10.158, 9.034, 22.539], [6.729, 2.674, 18.99], [6.62, 4.036, 20.489], [4.815, 10.354, 20.18], [1.405, 2.372, 23.03], [8.408, 2.374, 23.028], [3.155, 10.281, 24.125], [8.411, 3.739, 24.504], [2.503, 5.052, 15.654], [6.189, 8.131, 18.524], [3.155, 5.034, 24.13], [6.66, 1.256, 22.735], [10.034, 0.102, 18.669], [4.908, 6.181, 24.556], [8.409, 8.988, 24.496], [4.814, 6.534, 19.098], [3.155, 9.033, 22.538], [1.298, 7.877, 20.864], [5.011, 1.54, 19.154], [0.64, 3.212, 13.553], [5.376, 1.73, 15.946], [1.138, 9.288, 14.44], [6.67, 5.783, 19.429], [2.784, 4.064, 16.977], [4.508, 1.407, 14.396], [6.538, 4.952, 16.45], [10.013, 2.624, 18.959], [0.578, 9.268, 17.449], [2.492, 10.292, 14.804], [3.187, 7.824, 19.068], [6.508, 3.238, 16.148], [7.022, 10.482, 18.583], [6.711, 0.743, 15.794], [5.16, 8.15, 15.635], [4.789, 0.644, 17.192], [4.061, 3.051, 16.553], [1.393, 7.836, 17.252], [6.832, 7.864, 13.646], [1.514, 10.401, 20.313], [2.584, 6.093, 13.97], [7.914, 5.623, 17.194], [1.231, 4.862, 12.994], [7.858, 8.794, 15.928]]}, "structure_after_r2SCAN": {"cell_angstrom": [10.5, 10.5, 30.0], "elements": "O Si Si Si O O O Si O O O O O O O Si O O Si Si O O Si O O Si O O Si O Si O Si O Si O O O Si O O O O O Si Si O O O Si O O O O Si O O Si O O O O O Si O Si O Si Si Si O O O O O Hf O Hf O O Hf Hf Hf Hf Hf O O O Hf O O O O Hf O Hf O O O O O O O O O O O O O Hf O Hf Hf O Hf Hf O O O O Hf Hf O O O Hf O O Hf O Hf Hf Hf O O O Hf O O O O Hf O O Mg V V V O V O V O V O O O O O O O O O O O Mg O O O", "tags": "1110101001101010110001001000111010000111111011110110101010000101001110101111211111112121212222212212122212221221222111112111222111222211221221211111111111111111111111111", "positions_angstrom": [[0.425, 9.643, 12.968], [5.474, 9.122, 10.289], [4.443, 6.242, 11.445], [6.634, 8.382, 7.702], [3.801, 1.947, 11.325], [3.826, 2.789, 9.017], [6.162, 9.888, 11.539], [9.465, 2.589, 8.47], [0.504, 2.255, 8.006], [8.998, 8.046, 13.426], [2.698, 6.307, 11.224], [0.215, 10.23, 7.963], [4.716, 7.724, 10.639], [9.564, 5.928, 6.282], [4.213, 10.134, 9.955], [0.152, 10.073, 6.328], [9.906, 2.809, 12.399], [7.872, 4.101, 11.209], [8.408, 1.641, 6.033], [4.251, 2.934, 7.477], [5.741, 6.997, 7.704], [3.029, -0.131, 12.362], [5.97, 5.375, 7.625], [7.142, 5.053, 6.561], [8.24, 6.428, 10.129], [5.689, 0.572, 6.295], [8.088, 7.968, 7.158], [10.138, 7.206, 8.593], [8.622, 2.717, 11.392], [4.21, 6.442, 13.191], [7.103, 5.318, 10.478], [8.391, 1.663, 7.668], [3.561, 3.317, 10.501], [6.766, 9.087, 9.144], [2.854, 0.858, 6.34], [1.548, 0.157, 5.668], [4.211, 0.313, 5.625], [1.674, 0.719, 10.162], [9.813, 6.719, 10.071], [1.935, 1.975, 13.66], [4.39, 4.573, 11.014], [8.792, 9.916, 11.447], [1.997, 3.729, 10.64], [4.683, 4.481, 7.178], [9.72, 8.839, 12.19], [5.387, 6.928, 14.249], [6.128, 6.012, 11.526], [9.291, 2.234, 10.012], [3.076, 2.492, 6.416], [2.976, 0.722, 13.741], [0.176, 5.44, 10.535], [6.43, 4.784, 9.06], [10.319, 7.855, 11.106], [9.149, 4.119, 8.073], [7.673, 8.638, 14.191], [2.651, 0.53, 7.951], [6.144, 5.53, 14.661], [9.586, 7.378, 7.059], [9.504, 0.503, 5.634], [8.792, 3.213, 5.634], [6.974, 1.133, 5.444], [9.835, 4.763, 18.715], [6.045, 9.573, 6.789], [3.175, 0.503, 10.852], [5.433, 1.809, 7.331], [8.686, 4.574, 6.579], [7.54, 1.659, 11.94], [7.471, 0.07, 12.14], [1.576, 5.156, 11.271], [1.196, 0.878, 8.585], [7.59, 10.195, 13.712], [10.424, 8.464, 6.162], [7.917, 7.19, 20.546], [1.623, 7.537, 14.32], [7.992, 1.921, 20.78], [5.884, 8.944, 16.828], [9.741, 0.513, 22.586], [2.751, 3.077, 20.298], [4.282, 4.392, 20.306], [4.601, 7.136, 20.725], [0.9, 0.805, 18.793], [9.813, 3.321, 20.278], [9.716, 8.659, 20.312], [7.979, 0.723, 19.144], [6.241, 4.292, 23.974], [1.106, 4.413, 20.472], [4.492, 8.244, 24.339], [4.562, 1.946, 20.788], [4.492, 6.876, 22.868], [9.759, 7.376, 18.712], [2.736, 3.041, 22.388], [6.24, 5.76, 22.58], [9.744, 3.041, 22.392], [9.74, 4.29, 23.977], [2.738, 0.512, 22.583], [8.098, 5.769, 18.993], [4.488, 2.995, 24.339], [0.993, 8.24, 24.34], [8.014, 9.758, 20.593], [9.74, 5.76, 22.584], [0.894, 1.87, 20.689], [0.993, 2.994, 24.351], [0.99, 0.183, 24.401], [7.99, 0.187, 24.4], [-0.119, 3.43, 14.876], [7.987, 5.438, 24.398], [6.248, 3.039, 22.391], [4.492, 0.185, 24.393], [1.56, 9.454, 17.782], [4.491, 1.626, 22.868], [6.248, 8.289, 22.385], [2.752, 8.502, 20.319], [0.99, 6.875, 22.866], [0.989, 5.437, 24.398], [7.991, 6.877, 22.866], [0.997, 5.903, 19.044], [4.858, 5.144, 16.985], [-0.145, 9.115, 15.728], [8.116, 4.407, 20.519], [2.518, 4.441, 18.354], [9.741, 9.537, 23.972], [6.19, 8.544, 20.189], [2.76, 1.506, 19.031], [1.242, 2.212, 17.08], [2.742, 5.761, 22.584], [6.243, 9.541, 23.97], [9.743, 8.29, 22.384], [6.351, 1.95, 18.799], [6.214, 3.294, 20.312], [4.373, 9.612, 20.04], [0.99, 1.628, 22.875], [7.993, 1.63, 22.873], [2.74, 9.537, 23.97], [7.996, 2.995, 24.35], [2.369, 4.319, 15.502], [5.842, 7.466, 18.404], [2.74, 4.29, 23.975], [6.244, 0.511, 22.581], [9.657, -0.629, 18.501], [4.492, 5.437, 24.401], [7.994, 8.244, 24.342], [4.469, 5.859, 18.921], [2.74, 8.289, 22.383], [0.902, 7.137, 20.714], [4.608, 0.801, 18.99], [0.65, 3.212, 13.534], [5.232, 1.332, 15.945], [1.072, 9.06, 14.461], [6.279, 4.954, 19.142], [2.492, 3.339, 16.878], [4.427, 1.134, 14.368], [6.254, 4.666, 16.169], [9.648, 1.915, 18.788], [0.225, 8.509, 17.356], [2.35, 10.153, 14.841], [2.776, 7.06, 18.912], [6.198, 2.956, 15.88], [6.596, 9.813, 18.56], [6.609, 0.407, 15.976], [4.815, 7.719, 15.544], [4.502, 0.04, 17.009], [3.945, 2.484, 16.824], [0.926, 7.021, 17.076], [6.422, 7.885, 13.492], [1.069, 9.696, 20.283], [2.513, 5.8, 14.193], [7.613, 5.255, 16.993], [1.316, 4.83, 12.906], [7.544, 8.454, 15.786]]}, "run_times": ["melt and quench of 2 cells with the learned potential PET-MAD, 64 runs (169 atoms): 4,422 to 5,879 s each on 4 vCPUs (AMD EPYC).", "r²SCAN relaxation, 128 runs (169 atoms): 109 to 1,428 s each on 16 vCPUs (AMD EPYC, Intel Xeon).", "HSE06 single point, 4 runs (169 atoms): 686 to 1,022 s each on 16 vCPUs (AMD EPYC)."]}